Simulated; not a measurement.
{"formula": "K2Ca(CO3)2", "space_group": "R-3m", "property": "Seebeck coefficient against doping and temperature", "of": {"carriers": "electrons"}, "method": {"name": "Boltzmann equation at a constant relaxation time, on r²SCAN's bands with spin–orbit coupling", "program": "Our DFT code and BoltzTraP2 26.3.1", "known_error": "In our only tests with gaps over 1 eV in r²SCAN, on three oxides and TiCoSb, whose gaps reach 2.2 eV, it fell short of all 14 measured coefficients, typically by a third."}, "notes": ["BoltzTraP2 interpolated the bands from 62 k-points that symmetry leaves distinct, and misses further points near the edges by about 1 meV.", "Each mass is that of one parabolic band with as many electrons and the same conductivity or Seebeck coefficient.", "The values without an axis are for grains of all orientations side by side.", "While one sign of carrier conducts, the coefficient depends on how the relaxation time changes with energy, and not on its length. The second set of values has scattering in proportion to the density of states, which in doped crystals missed measurements by more, nearly always falling short, and sometimes had the wrong sign.", "Doping only moves the Fermi level in the static crystal's bands, which is crude at 10²¹ per cm³. Phonon drag and polarons are left out, and whether the crystal can be so doped or so heated isn't calculated.", "The remaining notes are on the crystal's structure and ground state.", "The gap in r²SCAN is typically 20 to 30% too narrow, by our tests."], "values": {"net_doping_per_cm3": [1e+18, 1e+19, 1e+20, 1e+21], "seebeck_coefficient_microvolt_per_K": {"300 K": [-472, -278, -112, -48], "600 K": [-579, -382, -201, -88], "900 K": [-654, -456, -268, -123]}, "seebeck_coefficient_with_scattering_by_density_of_states_microvolt_per_K": {"300 K": [-414, -223, -67, -14], "600 K": [-505, -309, -126, -21], "900 K": [-564, -366, -177, -37]}, "seebeck_coefficient_by_axis_microvolt_per_K": {"a": {"300 K": [-475, -280, -115, -48], "600 K": [-583, -386, -204, -89], "900 K": [-657, -460, -271, -124]}, "c": {"300 K": [-462, -267, -101, -43], "600 K": [-563, -366, -186, -83], "900 K": [-639, -442, -255, -121]}}, "conductivity_over_relaxation_time_1e18_per_ohm_m_s": {"300 K": [0.033, 0.32, 3.0, 23], "600 K": [0.029, 0.29, 2.8, 22], "900 K": [0.026, 0.26, 2.5, 20]}, "conductivity_over_relaxation_time_by_axis_1e18_per_ohm_m_s": {"a": {"300 K": [0.038, 0.38, 3.6, 29], "600 K": [0.035, 0.35, 3.4, 28], "900 K": [0.031, 0.31, 3.0, 25]}, "c": {"300 K": [0.022, 0.21, 1.8, 11], "600 K": [0.018, 0.17, 1.6, 11], "900 K": [0.014, 0.14, 1.3, 9.8]}}, "fermi_level_above_the_conduction_band_bottom_eV": {"300 K": [-0.08, -0.01, 0.08, 0.3], "600 K": [-0.21, -0.09, 0.05, 0.28], "900 K": [-0.38, -0.2, -0.01, 0.25]}, "conductivity_mass_in_electron_masses": {"300 K": [0.87, 0.87, 0.93, 1.2], "600 K": [0.97, 0.97, 1.0, 1.3], "900 K": [1.1, 1.1, 1.1, 1.4]}, "seebeck_mass_in_electron_masses": {"300 K": [0.85, 0.85, 0.89, 1.6], "600 K": [0.97, 0.98, 1.0, 1.5], "900 K": [1.2, 1.2, 1.2, 1.6]}, "highest_power_factor_over_relaxation_time_1e10_W_per_m_K2_s": {"300 K": 5.3, "600 K": 17, "900 K": 30}, "doping_at_that_power_factor_per_cm3": {"300 K": 9e+20, "600 K": 9e+20, "900 K": 1e+21}, "seebeck_coefficient_at_that_power_factor_microvolt_per_K": {"300 K": -51, "600 K": -91, "900 K": -125}, "with_a_coefficient_of_at_least_100_microvolt_per_K": {"highest_power_factor_over_relaxation_time_1e10_W_per_m_K2_s": {"300 K": 3.8, "600 K": 17}, "doping_at_that_power_factor_per_cm3": {"300 K": 8e+19, "600 K": 7e+20}, "seebeck_coefficient_at_that_power_factor_microvolt_per_K": {"300 K": -128, "600 K": -101}}, "gap_of_these_bands_eV": 5.14}, "structure": {"cell": {"a": 5.381, "c": 17.994}, "sites": [["K", "6c", 0, 0, 0.2088], ["Ca", "3a", 0, 0, 0], ["C", "6c", 0, 0, 0.4125], ["O", "18h", 0.1382, 0.8618, 0.5871]], "relaxed_in": "r²SCAN", "starting_structure": "a measured one from the Crystallography Open Database"}, "ground_state": {"method": "r²SCAN", "program": "our DFT code", "energy_above_hull_meV_per_atom": 0, "magnetic_order": "none"}, "repeats": [{"of": "Boltzmann transport at a constant relaxation time", "report": ["It rests on VASP's bands in r²SCAN, with spin–orbit coupling. Only the bands were repeated. Any amount by which they were moved apart is set by the first code's gaps, and is unchecked. The interpolation, the sums and what is assumed of the scattering are the same for both codes.", "The bands then have a gap of 5.12 eV.", "At the same dopings, the Seebeck coefficients in μV/K are −478, −284, −117 and −48 at 300 K; −586, −390, −207 and −90 at 600 K; −661, −464, −274 and −126 at 900 K.", "The doped conductivities over the relaxation time, in 10¹⁸/(Ω m s), are 0.031, 0.31, 2.9 and 23 at 300 K; 0.028, 0.28, 2.7 and 21 at 600 K; 0.025, 0.24, 2.4 and 19 at 900 K."], "run_times": {"this_calculation": ["BoltzTraP2, band interpolation and Boltzmann transport (11 atoms, 5 bands, 62 irreducible k-points): 4 s on 4 vCPUs (Intel Xeon).", "BoltzTraP2, band interpolation and search for valleys (11 atoms, 5 bands, 62 irreducible k-points): 2 s on 4 vCPUs (Intel Xeon)."]}}], "notes_on_the_results": {"notes": ["The bands have a gap of 5.14 eV, against a gap of 5.14 eV without spin–orbit coupling.", "Within 0.3 eV of their bottom, the conduction bands have minima at Γ (one valley) and at Γ (one valley, 0.20 eV higher).", "The highest power factor is sought among the dopings of 10¹⁷ to 10²¹ per cm³ that give the coefficient the carriers' own sign, and leave the Fermi level within 0.5 eV of the gap. At 300 and 600 K its coefficient is under 100 μV/K in size, so the carriers' own conduction of heat would leave a poor thermoelectric."]}, "run_times": {"this_property": ["Our DFT code, r²SCAN+SOC single point with band energies, 3 runs (11 atoms, 108 k-points): from 6 s (bands at 3 k-points) to 10 s (bands at 47 k-points) on 16 vCPUs (AMD EPYC), summing to 25 s.", "BoltzTraP2, band interpolation and Boltzmann transport (11 atoms, 5 bands, 62 irreducible k-points): 5 s on 4 vCPUs (Intel Xeon).", "BoltzTraP2, band interpolation and search for valleys (11 atoms, 5 bands, 62 irreducible k-points): 2 s on 4 vCPUs (Intel Xeon).", "Together these used 7.1 vCPU-minutes."]}}